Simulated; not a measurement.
{"material": "Fm-3m BaF₂(111) on graphene", "what": "A dielectric film's permittivity, and the inverse capacitance of its ideal interface, calculated in r²SCAN+rVV10", "check_against_measurements": "The interface capacitance from this method failed its check against measurements, so it is only an ideal, abrupt interface's and shouldn't be taken for a real device's. On six measured capacitors it did worse than guessing, being about 60 m²/F too low for two of amorphous Al₂O₃, for which sapphire stood in, and from 7 too low to 9 too high for the others. The permittivities were far better than guessing, but also missed the bars that were set beforehand: the static one through a few crystals with soft modes, and the electronic one narrowly.", "cell": {"method": "Both lattices are from r²SCAN+rVV10 in VASP, and the channel is strained to fit the film. This is the pair's smallest fit, whose faces needn't be those that would grow. The learned potential PET-MAD, with D3's dispersion, relaxed 32 placings and chose the endings and how the two lie, on a thicker channel that was then cut to one layer. r²SCAN+rVV10 in our DFT code then relaxed the stack to 0.01 eV/Å, within any symmetry that it nearly had, and with the channel's furthest plane of atoms held where that potential left it. The DFT runs have no spin. It wasn't searched for unstable modes, and nothing tests whether the two would react.", "film": {"bulk_lattice_lengths_A": [6.155, 6.155, 6.155], "atoms": 18, "thickness_between_outer_atoms_A": 19.3, "plane_at_the_interface_before_relaxing": "1 F"}, "channel": {"bulk_lattice_lengths_A": [2.456, 2.456, 6.64], "atoms": 6, "thickness_between_outer_atoms_A": 0.0, "plane_at_the_interface_before_relaxing": "6 C", "strain_in_the_plane": "+2.3% and +2.3%"}, "shortest_distance_across": "3.18 Å, from the channel's C to the film's F"}, "warnings": ["The film meets the channel with a bare cut of its crystal, whose atoms lack neighbours. A real, passivated face may lie further off, and each Å of vacuum adds 11.3 m²/F."], "definitions": "The permittivity is along the film's normal. For a film of thickness t, 1/C per area is t/(ε ε₀) plus this one interface's inverse capacitance, and a capacitor's other interface adds its own. t counts from where the film would begin if all its atoms had the density of its middle, and each Å by which that plane is moved into the film adds 11.29/ε m²/F. A negative value only means that the film acts thinner than t. The added oxide thickness is the same quantity in Å of SiO₂. The channel's quantum capacitance is left out, and is a further term in series, which can be far larger. Here t counts from 1.79 Å above the channel's highest atom. Our DFT code's own output counts t from the input's dielectric_boundary, midway between the two sides, so it prints another value.", "with_relaxed_ions": {"method": "r²SCAN+rVV10, on 9×9 k-points with 0.026 eV of Fermi–Dirac smearing. A charged sheet over the film draws in 3×10¹² electrons per cm², and the values come from a straight line through the potential's change in the film. The ions relax in its field, at 0 K, with the film free along its normal and in shear but clamped in its plane. Constant forces cancel those that the first relaxation left.", "program": "Our DFT code (PAW, 500 eV)", "known_error": "The permittivity was a median of 4% from measurements at room temperature, on 39 crystals, but four of the five measured above 30 came out 18 to 110% too high. The inverse capacitance failed its check, and in trials on about 40 stacks a thicker film, a tighter relaxation or an electrode's finer k-mesh moved it by up to 0.8 m²/F, but for one that then fell into another structure.", "errors_from_the_lines_bend_and_any_leak_alone": {"permittivity": 0.02, "inverse_capacitance_m2_per_F": 0.04}, "static_permittivity": 7.4, "inverse_interface_capacitance_m2_per_F": 4.8, "added_oxide_thickness_A": 1.7}, "with_frozen_ions": {"method": "r²SCAN+rVV10, on 9×9 k-points with 0.026 eV of Fermi–Dirac smearing. A charged sheet over the film draws in 3×10¹² electrons per cm², and the values come from a straight line through the potential's change in the film. The ions are frozen.", "program": "Our DFT code (PAW, 500 eV)", "known_error": "The permittivity was 5% too high on average, against 36 measured crystals. This inverse capacitance wasn't compared with measurements. A k-mesh twice as fine moved it by up to 0.3 m²/F on ten electrodes. VASP repeated it within 0.5 on five of the six stacks that had a value in both codes.", "errors_from_the_lines_bend_and_any_leak_alone": {"permittivity": 0.001, "inverse_capacitance_m2_per_F": 0.03}, "electronic_permittivity": 2.3, "inverse_interface_capacitance_m2_per_F": 7.8, "added_oxide_thickness_A": 2.7}, "bulk_crystal": {"method": "The dielectric response of the film's bulk crystal in r²SCAN+rVV10, along the film's normal, at 0 K and in a fixed cell", "program": "our DFT code", "known_error": "Against measurements, the electronic value was 5% too high on average (41 crystals). The static one was a median of 5% off (43), but up to 60% too high where a mode is soft, and over three times too high in rutile.", "pressure_at_this_lattice_GPa": 0.2, "static_permittivity": 7.33, "electronic_permittivity": 2.3}, "structure": {"about": "As relaxed above. The first 18 atoms are the film's.", "cell_in_the_plane_A": [[4.352, 0.0], [-2.176, 3.769]], "symbols": "F Ba F F Ba F F Ba F F Ba F F Ba F F Ba F C C C C C C", "positions_A": "2.45 3.77 28.18; 2.45 1.26 27.37; 0.27 2.52 26.46; 2.45 1.26 24.74; 0.27 2.52 23.83; 0.27 0.00 22.93; 0.27 2.52 21.15; 0.27 0.01 20.26; 2.45 1.26 19.37; 0.27 0.01 17.59; 2.45 1.26 16.70; 0.27 2.52 15.81; 2.44 1.26 14.03; 0.27 2.52 13.14; -1.91 3.78 12.23; 0.27 2.52 10.50; 0.27 0.01 9.60; 2.44 1.27 8.83; 3.17 0.03 6.00; 1.72 0.03 6.00; 1.00 1.28 6.00; -0.45 1.28 6.00; -1.18 2.54 6.00; 1.72 2.54 6.00"}, "run_times": ["structure search with the learned potential PET-MAD and D3 (42 atoms): 109 s on 16 vCPUs (AMD EPYC).", "r²SCAN+rVV10 relaxation of the stack in our DFT code (24 atoms): 111 s on 16 vCPUs (AMD EPYC).", "r²SCAN+rVV10 gating of the stack with frozen ions in our DFT code (24 atoms): 135 s on 16 vCPUs (AMD EPYC).", "r²SCAN+rVV10 gating of the stack with relaxed ions in our DFT code (24 atoms): 564 s on 16 vCPUs (AMD EPYC).", "r²SCAN+rVV10 dielectric response of the bulk crystal in our DFT code (3 atoms): 16 s on 16 vCPUs (AMD EPYC)."]}